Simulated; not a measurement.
{"formula": "C12H14Cl2O5S", "space_group": "P-1", "property": "relaxed structure and formation energy", "method": {"name": "r²SCAN+rVV10", "program": "dft", "known_error": "On molecular and organic crystals with hydrogen in our tests, none with a Hubbard U, it put 14 formation energies 0.1 eV per atom below their measured enthalpies, and made volumes 5% too small, on average. Its competing phases and elements may have used any of our builds. Put on one zero, their energies agreed within 0.13 meV per atom in nine of ten, but about one magnetic run in fifty ended in another state."}, "notes": ["The hull is built from a list of measured and predicted phases of these elements, in the same method. Most of those were relaxed by a learned potential and then loosely by DFT, which in a few left the potential's cell as it was.", "The formation energy leaves out zero-point energy, which matters with so much hydrogen.", "The cohesive energy is relative to free atoms, and not to free molecules.", "An organic compound can lie far above the hull and still keep, since its bonds change only over high barriers.", "The groups are judged by their atoms' distances, and leave out bonds to metals.", "A label such as C1 counts that element's sites, in the structure's order.", "The formation energy is relative to graphite, H₂ molecules, O₂ molecules, orthorhombic S₈ and Cl₂ molecules.", "Our list of phases has no other structure of this formula, so none was compared.", "In a crystal of molecules, the gap in r²SCAN+rVV10 was typically 35 to 45% narrower than by G₀W₀ in our tests."], "structure": {"cell": {"a": 7.981, "b": 8.833, "c": 11.183, "alpha": 106.33, "beta": 103.83, "gamma": 103.99}, "sites": [["C", "2i", 0.0058, 0.219, 0.0988], ["C", "2i", 0.0154, 0.0846, 0.7502], ["C", "2i", 0.0239, 0.8328, 0.0361], ["C", "2i", 0.1109, 0.1516, 0.8974], ["C", "2i", 0.1462, 0.7769, 0.8612], ["C", "2i", 0.1885, 0.9406, 0.2703], ["C", "2i", 0.1948, 0.881, 0.131], ["C", "2i", 0.2097, 0.3977, 0.5413], ["C", "2i", 0.2637, 0.8406, 0.3497], ["C", "2i", 0.3187, 0.8185, 0.9545], ["C", "2i", 0.3446, 0.8701, 0.0893], ["C", "2i", 0.4311, 0.4532, 0.7859], ["H", "2i", 0.0334, 0.9652, 0.7052], ["H", "2i", 0.0762, 0.1714, 0.7071], ["H", "2i", 0.1391, 0.2495, 0.1701], ["H", "2i", 0.1107, 0.4194, 0.5909], ["H", "2i", 0.1875, 0.4339, 0.455], ["H", "2i", 0.2037, 0.2673, 0.5107], ["H", "2i", 0.2416, 0.7297, 0.7171], ["H", "2i", 0.3116, 0.4656, 0.8139], ["H", "2i", 0.3992, 0.1492, 0.3184], ["H", "2i", 0.4087, 0.8647, 0.3646], ["H", "2i", 0.4344, 0.8134, 0.9209], ["H", "2i", 0.4277, 0.3235, 0.7552], ["H", "2i", 0.4044, 0.1199, 0.8657], ["H", "2i", 0.4433, 0.4678, 0.1328], ["O", "2i", 0.1243, 0.7348, 0.7318], ["O", "2i", 0.2763, 0.1897, 0.9515], ["O", "2i", 0.2902, 0.1112, 0.3426], ["O", "2i", 0.4285, 0.7013, 0.6978], ["O", "2i", 0.4909, 0.0901, 0.82], ["S", "2i", 0.4349, 0.5238, 0.6508], ["Cl", "2i", 0.1508, 0.6201, 0.2648], ["Cl", "2i", 0.2418, 0.9023, 0.5101]], "relaxed_in": "r²SCAN+rVV10", "before_relaxation": {"source": "a measured one from the Crystallography Open Database", "space_group": "P-1", "cell": {"a": 8.111, "b": 9.148, "c": 11.404, "alpha": 106.49, "beta": 103.63, "gamma": 104.16}, "sites": [["C", "2i", 0.0022, 0.2199, 0.0914], ["C", "2i", 0.0101, 0.0776, 0.7483], ["C", "2i", 0.0267, 0.8343, 0.0402], ["C", "2i", 0.106, 0.1483, 0.8937], ["C", "2i", 0.1459, 0.7748, 0.868], ["C", "2i", 0.1899, 0.9412, 0.2696], ["C", "2i", 0.1947, 0.8814, 0.1331], ["C", "2i", 0.2206, 0.4044, 0.539], ["C", "2i", 0.2607, 0.8455, 0.3487], ["C", "2i", 0.3167, 0.8171, 0.9596], ["C", "2i", 0.3411, 0.8693, 0.0906], ["C", "2i", 0.4285, 0.4552, 0.7796], ["H", "2i", 0.023, 0.9735, 0.7105], ["H", "2i", 0.059, 0.1495, 0.7075], ["H", "2i", 0.1167, 0.2518, 0.1508], ["H", "2i", 0.1313, 0.4143, 0.5802], ["H", "2i", 0.1972, 0.4378, 0.466], ["H", "2i", 0.2162, 0.2937, 0.5104], ["H", "2i", 0.2158, 0.7225, 0.7276], ["H", "2i", 0.324, 0.4636, 0.803], ["H", "2i", 0.3797, 0.1313, 0.3142], ["H", "2i", 0.3887, 0.8665, 0.359], ["H", "2i", 0.4142, 0.81, 0.9315], ["H", "2i", 0.4227, 0.3442, 0.7521], ["H", "2i", 0.4244, 0.1166, 0.8534], ["H", "2i", 0.4653, 0.4811, 0.1469], ["O", "2i", 0.1219, 0.7296, 0.7399], ["O", "2i", 0.2685, 0.1842, 0.9449], ["O", "2i", 0.2946, 0.1069, 0.3402], ["O", "2i", 0.4246, 0.6951, 0.6989], ["O", "2i", 0.4947, 0.0894, 0.8179], ["S", "2i", 0.4358, 0.5279, 0.6504], ["Cl", "2i", 0.1459, 0.6333, 0.2682], ["Cl", "2i", 0.2394, 0.907, 0.5059]]}}, "values": {"formation_energy_eV_per_atom": -0.368, "energy_above_hull_meV_per_atom": 225, "cohesive_energy_eV_per_atom": 4.64, "band_gap_eV": 2.32, "gap_is_direct": false, "least_direct_gap_eV": 2.34, "density_g_per_cm3": 1.63, "volume_Å3_per_atom": 10.19, "magnetic_order": "none", "covalent_groups_of_non_metals_per_formula_unit": {"C10H8Cl2O4": 1, "C2H6OS": 1}, "dimensions_of_bonding": 0, "is_polar": false, "nearest_neighbours_Å": {"H–O": 0.98, "C–H": 1.08, "C–O": 1.23, "C–C": 1.39, "O–S": 1.53, "C–Cl": 1.79}, "neighbours": {"C1 and C10": "1 H at 1.08 Å and 2 C at 1.39 to 1.40 Å (C–C–C 117 to 121°)", "C2": "2 H at 1.09 Å (107° apart) and 2 C at 1.51 and 1.54 Å (C–C–C 106°)", "C3 and C7": "3 C at 1.39 to 1.51 Å", "C4, C5 and C11": "1 O at 1.23 to 1.35 Å and 2 C at 1.39 to 1.51 Å", "C6": "1 O at 1.41 Å and 3 C (1 at 1.51 and 2 at 1.54 Å)", "C8 and C12": "3 H at 1.09 Å and 1 S at 1.78 to 1.79 Å", "C9": "1 H at 1.09 Å, 1 C at 1.54 Å and 2 Cl at 1.79 Å", "H1, H2, H3, H4, H5, H6, H8, H10, H11, H12 and H14": "1 C at 1.08 to 1.09 Å", "H7, H9 and H13": "1 O at 0.98 to 1.00 Å, facing 1 O at 1.62 to 1.75 Å (O–H···O 154 to 174°)", "O1, O3 and O5": "1 H at 0.98 to 1.00 Å and 1 C at 1.34 to 1.41 Å", "O2": "1 C at 1.23 Å", "O4": "1 S at 1.53 Å", "S": "1 O at 1.53 Å and 2 C at 1.78 and 1.79 Å", "Cl1 and Cl2": "1 C at 1.79 Å"}, "lowest_mixture_of_other_formulas": [{"formula": "(H3O)Cl·2H2O", "space_group": "Cc", "share_of_atoms": 0.485, "formation_energy_eV_per_atom": -1.036, "structure_is_from": "the Materials Project"}, {"formula": "C", "share_of_atoms": 0.338}, {"formula": "CH4", "space_group": "I-43m", "share_of_atoms": 0.073, "formation_energy_eV_per_atom": -0.258, "structure_is_from": "the Materials Project"}, {"formula": "(H3O)Cl", "space_group": "R3m", "share_of_atoms": 0.073, "formation_energy_eV_per_atom": -0.969, "structure_is_from": "the Materials Project"}, {"formula": "S", "share_of_atoms": 0.029}], "energy_above_that_mixture_meV_per_atom": 225}, "measured": ["Measured at 296 K: a = 8.111 Å, b = 9.148 Å, c = 11.404 Å, α = 106.49°, β = 103.63° and γ = 104.16° (Organic letters, 2013; COD 1511904). The relaxed volume is 6.7% smaller. In the measured cell, the relaxed fractional coordinates put every atom but H within 0.14 Å of its measured place, and every H within 0.27 Å. A measured place of H is often rough, above all where it was found with X-rays, which hardly see H and put it too near the atom that it is bonded to."], "notes_on_the_results": {"notes": ["DFT reaches this structure both by itself and after a learned potential has taken the relaxation's first steps. No distortion of lower symmetry was looked for, except any that an order of spins or orbitals brings, so the crystal may be unstable against one.", "Its volume ends 7% smaller than in the measured structure from which it began. The calculation leaves out thermal and zero-point expansion.", "The strongest bonds, judged by their lengths, form separate C₁₀H₈O₄Cl₂ and C₂H₆OS groups, and the shortest contact between those is H–O at 1.62 Å. Between atoms other than H it is O–O at 2.62 Å.", "No moments survive from a start with parallel spins.", "The band gap is indirect, from the zone-boundary point k = (0, 0.5, −0.5) to the zone-boundary point k = (0.5, 0, −0.5). The least direct gap lies at the zone-boundary point k = (−0.5, 0.5, 0.5). Here k is in the reciprocal axes of the conventional cell."]}, "run_times": {"relaxation_and_ground_state": ["The learned potential PET-MAD, first guess at the structure, which DFT may not use (68 atoms): 53 s on 4 vCPUs (AMD EPYC).", "r²SCAN+rVV10 single point, 2 runs (68 atoms, 18 k-points, spin-polarised): 15 to 24 s each on 16 vCPUs (AMD EPYC).", "r²SCAN+rVV10 relaxation, 4 runs (68 atoms): from 19 s (12 k-points, 8 steps) to 44 s (60 k-points, 2 steps) on 16 vCPUs (AMD EPYC), summing to 2.1 min.", "r²SCAN+rVV10 single point with band energies, 2 runs (68 atoms, 18 k-points): 25 s (bands at 93 k-points) and 33 s (bands at 51 k-points) on 16 vCPUs.", "Together these used 63 vCPU-minutes."]}}